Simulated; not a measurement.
{"formula": "NaCoNp2O8", "space_group": "Cmmm", "property": "effective masses", "method": {"name": "r²SCAN without spin–orbit coupling or phonons, as the bare bands' conductivity masses, averaged over each edge's carriers at 300 K", "program": "The DFT code and BoltzTraP2 26.3.1"}, "notes": ["A carrier's mass is the harmonic mean over directions.", "The distance to the next band is the least at one k-point, among the states within 0.1 eV of the edge.", "A density-of-states mass is that of one band with both spins which would hold as many carriers.", "The moments are held in their order, which a real crystal may have lost at 300 K. Another order, even of nearly the same energy, can halve or double a heavy mass.", "Values are capped at 50 mₑ. A heavier mass is only rough, and the interpolation's noise can make it far too light.", "In reality an actinide's 5f bands are much changed by spin–orbit coupling and by correlation, which are left out, so the figures for any edge that is made of them are only a rough guide.", "Coordinates of k are in the reciprocal axes of the conventional cell.", "The remaining notes are on the crystal's structure and ground state.", "A partly filled 5f shell has several states in r²SCAN, and a calculation can end in one that is up to 0.1 eV per atom above the lowest, with another gap and another ranking of the magnetic orders.", "The ground state's moments on neptunium are the spins alone, without the orbital moments that spin–orbit coupling brings. The real moments on neptunium, and their order, may be quite different, or they may vanish.", "r²SCAN puts the filled 5f levels of neptunium too high and the empty ones too low, so the real gap may be much wider than r²SCAN's, as it was by 1.5 to 2 eV in our tests of three dioxides.", "r²SCAN can choose the wrong magnetic order, or give one to a crystal that really has none."], "caution": "Some of these results are doubtful; see the notes after them.", "structure": {"cell": {"a": 6.56, "b": 6.671, "c": 6.962}, "sites": [["Na", "2a", 0, 0, 0], ["Co", "2d", 0, 0, 0.5], ["Np", "4l", 0, 0.5, 0.2495], ["O", "4i", 0, 0.3198, 0], ["O", "4j", 0, 0.2807, 0.5], ["O", "8o", 0.2131, 0, 0.2702]], "relaxed_in": "r²SCAN", "starting_structure": "a calculated one from the Alexandria database"}, "values": {"electron_mass_mₑ": 7.6, "electron_masses_by_direction_mₑ": {"along b": 3.6, "along a": 8.8, "along c": "over 50"}, "electron_density_of_states_mass_mₑ": 6.1, "effective_density_of_conduction_states_at_300_K_per_cm3": 3.7e+20, "conduction_bottom_at": "zone-boundary point k = (0, 0, 0.5)", "distance_to_the_next_conduction_band_of_its_spin_eV": 0.08, "distance_to_the_conduction_bottom_of_the_other_spin_eV": 0.62, "hole_mass_mₑ": 19, "hole_masses_by_direction_mₑ": {"along a": 12, "along c": 16, "along b": "over 50"}, "hole_density_of_states_mass_mₑ": 12, "effective_density_of_valence_states_at_300_K_per_cm3": 1e+21, "valence_top_at": "zone-boundary point k = (0, 0, 0.5)", "distance_to_the_next_valence_band_of_its_spin_eV": 0.05, "distance_to_the_valence_top_of_the_other_spin_eV": 0.4}, "ground_state": {"method": "r²SCAN", "program": "dft", "energy_above_hull_meV_per_atom": 120, "magnetic_order": "ferromagnetic", "kind_of_order_is_decided_in_this_method": false}, "notes_on_the_results": {"notes": ["Electrons, whose edge lies at the zone-boundary point k = (0, 0, 0.5): 3.56 mₑ along b, 8.81 along a and 510 along c, with a harmonic mean of 7.57. Their density-of-states mass, that of one band with both spins which would hold as many carriers as all their valleys do, is 6.05 mₑ. At the edge's own wavevector, the next band of its spin lies 0.14 eV higher. Among the states within 0.1 eV of the edge, that vertical distance falls to about 0.08 eV. The other spin's edge lies about 0.62 eV higher.", "Holes, whose edge lies at the zone-boundary point k = (0, 0, 0.5): 12.4 mₑ along a, 16.1 along c and 56 along b, with a harmonic mean of 18.7. Their density-of-states mass, that of one band with both spins which would hold as many carriers as all their valleys do, is 12.0 mₑ. At the edge's own wavevector, the next band of its spin lies 0.20 eV lower. Among the states within 0.1 eV of the edge, that vertical distance falls to about 0.05 eV. The other spin's edge lies about 0.40 eV lower.", "The gap of these bands, 0.34 eV, is well under HSE06's, 2.31, so their edges may be other states than the real ones, or have other shapes.", "The real crystal may be a metal, without these band edges.", "The remaining notes are on the crystal's structure and ground state.", "The crystal's relaxation began in space group C2/m with 12 atoms in the primitive cell, and ended within 0.03 Å of the higher symmetry of space group Cmmm.", "The magnetic order is undecided, since the lowest states are too close to rank with confidence."], "on_the_method": {"known_error": "We have no test on magnets or on bands as narrow as its electrons' and holes', whose masses depend strongly on the functional, and whose real carriers often hop as small polarons."}}, "run_times": {"this_property": ["r²SCAN single point with band energies, 4 runs (12 atoms, 256 k-points, spin-polarised): from 34 s (bands at 78 k-points) to 70 s (bands at 320 k-points) on 16 vCPUs (Intel Xeon), summing to 3.0 min.", "r²SCAN single point with band energies (12 atoms, 256 k-points, bands at 2 k-points, spin-polarised): 88 s on 4 vCPUs (Intel Xeon).", "BoltzTraP2, band interpolation and Boltzmann transport (12 atoms, 5 bands, 111 irreducible k-points): 5 s on 4 vCPUs (Intel Xeon).", "Together these used 54 vCPU-minutes."]}}